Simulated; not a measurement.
{"formula": "MnSnF6", "space_group": "R-3", "property": "magnetocrystalline anisotropy and orbital moments", "method": {"name": "r²SCAN with spin–orbit coupling, in the projected form, by second variation", "program": "dft", "known_error": "On insulators with first-row d³ or high-spin d⁵ ions in our tests, it missed the measured anisotropy by up to 0.35 meV per magnetic atom. On eight of those in the DFT code, second variation missed by up to 0.13 meV, which was half of that crystal's measured value, and gave the wrong sign for one with a tiny anisotropy. r²SCAN has no unique form for spins that can tilt. On 60 random magnets with small cells, in the DFT code but with older PAW data and coarser k-meshes, the spin–orbit part in its multicollinear form, which we trust less, differed from the projected form's by a median of 21%, and had the other sign for 6. In the projected form, second variation came within 10% of self-consistent runs for 56 of the 58 of those that had both."}, "notes": ["These values belong to the calculated collinear order, which may well not be the real one, and another order would have others.", "Spin–orbit coupling is added to the collinear state by second variation. In r²SCAN the spin moments within atomic spheres are Mn ±4.26 μB. This calculation leaves out the U, so its moments and gap differ from the ground state's. Without spin–orbit coupling, and on a rough k-mesh, the gap is about 2.3 eV.", "The anisotropy is for 0 K, and includes the dipolar energy.", "The remaining notes are on the crystal's structure and ground state.", "In our tests on five chlorides and bromides, the gap in r²SCAN with a U was up to 1.5 eV too narrow. We have tested no fluoride, whose gap may be several eV too narrow.", "r²SCAN+U can choose the wrong magnetic order, or give one to a crystal that really has none."], "caution": "Some of these results are doubtful; see the notes after them.", "structure": {"cell": {"a": 5.286, "c": 14.329}, "sites": [["Mn", "3a", 0, 0, 0], ["Sn", "3b", 0, 0, 0.5], ["F", "18f", 0.012, 0.3836, 0.2467]], "relaxed_in": "r²SCAN+U (U = 1.7 eV on Mn)", "starting_structure": "a calculated one from the Materials Project"}, "values": {"anisotropy_constant_MJ_per_m3": 0.013, "anisotropy_energy_meV_per_magnetic_atom": 0.0092, "easy_axis": "[0.01 1 0]", "hard_axis": "[1 0.49 −0.21]", "direction_is_clear_of_the_known_error": false}, "ground_state": {"method": "r²SCAN+U", "program": "dft", "energy_above_hull_meV_per_atom": 0, "magnetic_order": "antiferromagnetic"}, "notes_on_the_results": {"notes": ["In the calculated order, spins are opposed in 2/3 of the Mn–Mn pairs at 5.29 Å and in 2/3 at 5.67 Å. The real crystal's pattern can be another.", "The easiest direction comes out as [0.01 1 0]. Spins along [1 0.48 0.49] cost 0.0092 meV per magnetic atom more, and along [1 0.49 −0.21], the hardest, 0.0437. The barrier between the first two is K = 0.0127 MJ/m³. K is less than semilocal functionals usually miss by in an insulator, so which direction is easier isn't settled. The order has less symmetry than the crystal, and this is for the domain whose spins are reversed by the shortest step along [110] and kept by that along b.", "In meV per magnetic atom, the energy along [1 0.48 0.49] less that along [0.01 1 0] is made of +0.0034 from spin–orbit coupling in second variation and +0.0058 from the dipolar fields between the atoms (without a sample's shape). Half the change in each element's spin–orbit energy is Mn +0.0006, Sn +0.0016, F +0.0011. That splits what two elements cause together equally between them, and would add up to the first part if second order were exact.", "Orbital moments projected on orthogonalised (Löwdin) atomic orbitals are all under 0.002 μB.", "The dipolar part is summed over the spin density of the run without spin–orbit coupling. It leaves out each atom's field on itself, taking an atom to be all the points that lie nearest to it. With touching spheres as the atoms, it would be +0.0070 meV per magnetic atom, in place of +0.0058.", "In its projected form, r²SCAN sees the spin density only along the direction that is being tested, so a tilt of the spins away from that direction has no exchange field.", "The finest k-mesh has 384 points, with a smearing of 0.05 eV. The directions are compared by their free energies at that smearing. The PAW data and the cutoff, of 627 eV, are the defaults of the DFT code."]}, "run_times": {"this_property": ["r²SCAN single point (16 atoms, 48 k-points, spin-polarised): 31 s on 4 vCPUs (Intel Xeon).", "NumPy and SciPy, dipolar sum over the spin density: 13 s on 4 vCPUs (Intel Xeon).", "r²SCAN single point with force-theorem magnetic anisotropy, continued from the converged state, 2 runs (16 atoms, 48 k-points, spin-polarised): 2.4 min and 8.5 min (384-point k-mesh for the non-self-consistent bands) on 4 vCPUs (Intel Xeon).", "Together these used 47 vCPU-minutes."]}}